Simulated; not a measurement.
{"formula": "K2CeReO6", "space_group": "P4mm", "property": "refractive index and optical absorption", "method": {"name": "r²SCAN+U by independent particles, moved to HSE06's gap, without excitons, local fields, phonons or spin–orbit coupling", "program": "dft"}, "notes": ["The remaining notes are on the crystal's structure and ground state.", "The ground state's two gaps alone don't show whether spin–orbit coupling has inverted the bands.", "In our tests on UO₂, CeO₂ and CeF₃, the gap in r²SCAN+U was about 1 to 3 eV too narrow (against the measured gaps in Chen and Kaltsoyannis, J. Phys. Chem. C 126, 11426, 2022; Lukens et al., Chemical Science, 2023; and Itoh et al., Journal of Luminescence, 2009).", "r²SCAN+U can choose the wrong magnetic order, or give one to a crystal that really has none."], "caution": "Some of these results are doubtful; see the notes after them.", "structure": {"cell": {"a": 5.864, "c": 4.397}, "sites": [["K", "2c", 0.5, 0, 0], ["Ce", "1a", 0, 0, 0.4685], ["Re", "1b", 0.5, 0.5, 0.5487], ["O", "1a", 0, 0, 0.9655], ["O", "1b", 0.5, 0.5, 0.9419], ["O", "4d", 0.2795, 0.2795, 0.4557]], "relaxed_in": "r²SCAN+U (U = 1 eV on Ce)", "starting_structure": "a calculated one from the Alexandria database"}, "values": {"refractive_index_at_589_nm": null, "onset_of_direct_absorption_at_1_per_μm_eV": null}, "ground_state": {"method": "r²SCAN+U", "program": "dft", "energy_above_hull_meV_per_atom": 67, "magnetic_order": "antiferromagnetic"}, "notes_on_the_results": {"notes": ["The unshifted direct gap is under 0.15 eV. The dipoles grow as one over that gap, and a shift doesn't shrink them, so the absorption near the edge can be far too high. So none of the figures in these notes is given as a value.", "Optical spectrum by independent particles, in the DFT code with r²SCAN+U, without excitons, local fields, phonons or spin–orbit coupling. Every transition is moved up by 1.20 eV, which makes the least direct gap 1.32 eV, as in HSE06. That is also its band gap.", "The transition across r²SCAN+U's least direct gap is weak: its Kane energy 2|p|²/m is 0.15 eV, as a mean over polarisations (0.23 across c and 0.00 along c). No transition at that point up to 3.0 eV higher has a mean Kane energy of 1 eV. But absorption is strong just above that gap, from transitions at other k-points, so this one doesn't describe the edge, which is given no Kane energy.", "Averaged over polarisations, absorption reaches 1 per μm (10⁴ cm⁻¹) at 1.32 eV, which is at the band gap of 1.32 eV, and 10 per μm at 1.32 eV. At 589 nm (2.10 eV) it is 31 per μm.", "Some polarisation reaches 1 per μm at 1.32 eV, and at 2.14 eV all of them do, a spread of 0.82 eV. By axis, it is first reached at 1.32 eV across c and 2.14 eV along c.", "Up to 8 eV, the mean ε₂, smoothed by 0.1 eV, has peaks of 17 at 1.5 eV and 5.8 at 5.5 eV.", "With the ions held, the mean permittivity is 8.13 in the static limit, for a long-wave index of 2.85 and a birefringence of 1.690. At 589 nm the mean refractive index is 1.65 (1.72 across c and 2.12 along c), with a birefringence of 0.825. That photon's energy lies above the direct gap, so the index there is the real part of a complex one, and can change fast with the wavelength. The mean index rises by 0.1643 from 656 to 486 nm, for an Abbe number of 3.9, which doesn't count, since the crystal absorbs at or near those wavelengths.", "Sunlight (AM1.5G) offers 35.5 mA/cm² above the band gap of 1.32 eV, of which a film 500 nm thick on a mirror, with no reflection at its front, absorbs 34.8. With only the radiative loss of a perfect absorber with that gap, the film's efficiency would be 32.7%.", "The shift exceeds the gap that it corrects, so the strength of the absorption near the edge is uncertain. In a magnet one shift for all transitions is crude, and those within an ion's own shell, which colour many such crystals, are missing. Its magnetic order, with its orbitals, has less symmetry than the given structure, and so adds to any difference between polarisations. Domains, or warmth, would average that part out. If p, d or f levels of Re form a band edge, spin–orbit coupling mixes them, which can brighten a weak or forbidden transition, though not one that parity forbids, and can shrink the spread between polarisations. r²SCAN+U misplaces the f levels of Ce, so the transitions from or to them are unreliable.", "The order of its spins splits polarisations that the given structure makes alike, so the spread of the onsets is unsure, and the birefringence may owe something to that order.", "HSE06 can hold up moments and open a false gap in a compound of a 4d or 5d metal that is really a metal, as many ruthenates and molybdates are."], "on_the_method": {"known_error": "Our tests don't cover a spectrum that fails its checks."}}, "run_times": {"this_property": ["HSE06 single point with band energies (20 atoms, 45 k-points, bands at 7 k-points, spin-polarised): 9.1 min on 16 vCPUs (Intel Xeon).", "r²SCAN+U single point with independent-particle optics, 2 runs (20 atoms, 288 k-points, spin-polarised): 96 s (1 k-point for the optics, 58 empty bands) and 62 min (98 empty bands, k·p interpolation between the k-points) on 16 vCPUs (Intel Xeon).", "Together these used 19 vCPU-hours."]}}